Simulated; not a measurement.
{"title": "Selective deposition: Ru(PhEt)(Et-chd) [(1-ethyl-1,4-cyclohexadiene)(ethylbenzene)ruthenium] on a layer of the inhibitor hexyne [3-hexyne] on bare Cu(111)", "layer": {"each_molecule_binds_by": "hexyne → C₆H₉* + ½ H₂", "molecules_in_the_full_cell": 4, "molecules_per_nm2": 2.7, "note": "The layer is taken as given here, whether or not it would form and last at a process's temperature."}, "notation": "A star marks what is bound to the surface, and an inhibitor's group is written as its formula in square brackets.", "series": [{"series": "Selective deposition: Ru(PhEt)(Et-chd) [(1-ethyl-1,4-cyclohexadiene)(ethylbenzene)ruthenium] on a layer of hexyne [3-hexyne] on each surface", "what_changes": "the surface"}, {"series": "Selective deposition: each precursor on a layer of hexyne [3-hexyne] on bare Cu(111)", "what_changes": "the precursor"}, {"series": "Selective deposition: Ru(PhEt)(Et-chd) [(1-ethyl-1,4-cyclohexadiene)(ethylbenzene)ruthenium] on a layer of each inhibitor on bare Cu(111)", "what_changes": "the inhibitor"}], "method": {"slab": "The slab was cut from the bulk crystal, with 4 atomic layers. The lowest 2 are held at the bulk's places. Its pattern was then repeated in a wider cell. Learned potentials proposed the layer's packing. For this record DFT relaxed all but the 54 held atoms of the slab's 168 (Cu₁₀₈C₂₄H₃₆), in a periodic cell of 13.08 by 13.08 Å at 120° (1.48 nm²) that is 30 Å high. Those atoms and that height are the full layer's.", "dft": "Plane-wave PAW DFT, with a cutoff of 510 eV (around which the plane waves fade out), a 2×2 mesh of k-points shifted from Γ by 0.5 and 0.5 of a step, Gaussian smearing of 0.2 eV and a dipole correction. Each gas is one molecule in a box, at the same cutoff. Structures were converged on r²SCAN+rVV10's own forces, to 0.05 eV/Å, or at worst 0.1, unless a doubt says otherwise, by our optimiser, in which a learned potential only chooses the next point. Each energy is then a single point with a search for lower electronic states, magnetic ones included. The values in optB88-vdW and rev-vdW-DF2 are such single points on r²SCAN+rVV10's structures, and not those methods' own minima or saddles.", "search": "The structures were proposed by the potential PET-MAD (PET-MAD-S 1.6, learned from r²SCAN without spin), with D3(BJ) added. For binding, the whole precursor was dropped on the layer from up to 28 starts, and the lowest were briefly annealed with the layer. A reaction's own start counts as bound too, unless the potential's way in to it has a hump that would hinder it. A lower start behind such a hump is noted, or listed as a reaction if it binds by over 1.8 eV. Each search's energies count from the lowest, in DFT, of a few forms of the layer alone, among them any lower one that it had itself made. These reactions were searched, unless a note says otherwise: the sort that is fastest on the clean face and up to two others, at the roomiest places that the layer leaves, and the likeliest of a few sorts of attack on the inhibitor. For each, the precursor was lowered into the layer from up to 28 starts, held with its bonds half made, and annealed. The lowest structures were climbed to saddles, or scanned along those bonds. Where the top was low, the precursor was also drawn back out by stages, to look for a higher point on its way in. DFT then converged the best path's top and its products, but didn't follow the path between them. A saddle has a negative curvature in DFT along the reacting bonds, and may have soft unstable motions besides. Where none was reached, the top is a structure that springs held, without the springs' energy, which can lie above or below the true saddle. Where the way in has a top too, the values are for the one whose free energy at 500 K is estimated to be higher, and each rate takes whichever is higher by its own method and temperature. A second learned potential also annealed some of the best structures, and its structure is used where DFT found that clearly lower. A lower pose or path, or another reaction altogether, may exist.", "states": "All of these are r²SCAN+rVV10's, unless a key names another method. An atom's number is its place in the cell, and a bonded neighbour is any atom within about 1.3 times the sum of the covalent radii, which at a saddle can be a mere contact. Energies count from the surface before the step, with any arriving gas far away. The dipole is the whole cell's, and is positive where its positive end is on top. The room above a site is the mean distance to the inhibitors' nearest heavy atom from points 1.5, 3 and 4.5 Å above it, each counted up to 6 Å. Positions are those of the precursor and the atoms that hold it, with the vacuum along +z.", "rates": "Rates are by transition-state theory, from each named method's energies on r²SCAN+rVV10's structures, with a value for each temperature. The spread is the range of the methods' logarithms. rev-vdW-DF2 and optB88-vdW are close kin, so their agreement shows little. Gases are ideal, with their translation, rigid rotation, symmetry number and spin. Vibrations from the clean face are r²SCAN+rVV10's harmonic ones for the same sort of state without the inhibitor, so they leave out any entropy that crowding takes. Estimated vibrations come from a rule of ours, which turns a gas's rigid motions into soft vibrations and is fitted to calculated ones, so their prefactors are only typical ones. On 919 calculated states, most of them outside that fit, it misses the free energy's thermal part by 12% on average (about 13-fold in a rate at 280 °C), and by far more with bulky ligands, so it's shifted to match a like calculated state where there is one. For a bulky precursor that is bonded or reacting on an insulator's layer, that shift instead comes from fits of ours to how tightly its structure is held, made on about 4,000 calculated states. With each face left out in turn, they miss those states' thermal part by 5% on average (about threefold in a rate at 250 °C). They're less sure in the most crowded states, and at a top that is no saddle. On a conductor's layer the same fits are used, and are less sure, since they were made on insulators. They're corrected there by half of their mean miss on the clean face, for that precursor or else for others. Every site is taken to cover 0.2 nm², to match the calculated one, to ignore its neighbours and to trap each molecule that strikes it while it's empty. Desorption follows from that by detailed balance. “At once” marks a constant over kT/h, about 10¹³ s⁻¹, where this theory fails and no spread is given. A reaction's rate is how fast an unreacted site is converted for good, if that were its only reaction. A product can fall back until its by-product leaves, or until a further step uses it up, which is assumed to take a second. Only the time that a site spends unreacted is counted, so a rate can exceed that step's. The rate includes the wait for a molecule, so it can't exceed the collisions, and methods that all reach that limit may still differ on the barrier. Tunnelling, other conformers and a weakly bound molecule's free gliding are left out, so the spread isn't the whole error. These are single steps on an ideal face, and not rates of growth."}, "known_errors": ["This method's transition states missed our check against measurements: r²SCAN+rVV10 put 18 of 19, mostly of small molecules on silicon and metals, lower against the gas than experiments do, and was off by 0.38 eV on average (76% of their mean size, or 3.7 decades in a rate at 250 °C), and rev-vdW-DF2 by 0.30 eV (59%). A second check judged r²SCAN+rVV10's mean errors by pass marks that we fixed beforehand. Its measurements are mostly of small molecules, and its desorptions mostly of weakly bound ones, near 200 K. The 55 free-energy barriers to desorption from metals were 22% off, mostly too high, which passes, but is no better than guessing one value for all (rev-vdW-DF2 was 30% off, mostly too low, and misses). Without Au and Ag r²SCAN+rVV10's error is 32%, which would miss. The 31 on bare oxides and graphite were 18% off, which passes (rev-vdW-DF2 was 29% off, and misses). The 20 prefactors of desorption were 1.5 decades off, mostly too high, which only just passes, but is no better than guessing one value for all. The 16 free-energy barriers to a first reaction on metals were 26% off, mostly too low, which misses (rev-vdW-DF2 was 26% off, mostly too low, and misses). The 14 free-energy barriers to a layer's decomposition on metals were 51% off, mostly too high, which misses, and is no better than guessing one value for all (rev-vdW-DF2 was 50% off, and misses). The worst was four times too high, in a perfect layer that left its fragments no free site, and 3 more layers gave no value. The 10 chances that a precursor reacts at a collision were 4.2 decades off, too high in 8, which misses, and is no better than guessing one value for all (rev-vdW-DF2 was 4.0 decades off, too high in 8, and misses). About half of those references are our estimates from the dose that saturates a face, whereas the calculation is for its best site. The 12 chances that H₂ or CH₄ reacts at a collision with a metal were 1.6 decades off, too high in 12, which passes (rev-vdW-DF2 was 1.0 decades off, too high in 10, and passes). The 43 full layers' densities were 27% off, which misses. On metals the outcome was right for 42 of 43 molecules that react on heating, and 18 of 27 that leave whole, which misses. Another 5 of its slowest cases hadn't ended. No rate was checked for a precursor of Mo, Ru or Hf, on a native oxide, or for any precursor on a layer.", "The layer is one packing in a small periodic cell, on an ideal slab, and a missing molecule repeats in every cell. A real layer has a range of gaps, and boundaries and dirt, and can spread aside to make room. A co-reactant can also change it, as by hydrolysing a silane's remaining ligands. So these numbers don't say whether a real film grows. No barrier in a layer has been checked against a measurement.", "Forty cases on layers were searched again, from another seed and with twice the effort. In r²SCAN+rVV10, 76 bound states moved by 0.06 eV on average (5% of the binding), and three were lower by 0.2 to 0.9 eV. 126 reactions' tops moved by 0.15 eV (13% of their mean distance from the gas's level): 12 were lower by 0.2 to 1.3 eV, and 14 higher by 0.2 to 1.0. So the fastest rate at 250 °C moved over a hundredfold on 17 of 75 faces. Both searches share their potentials and their rules for sites, and can miss the same path.", "Outside the rates, energies are electronic ones, extrapolated to no smearing, with no zero-point, thermal or entropy terms and no spin–orbit coupling. They hold for this slab and coverage, and the slab's size wasn't varied for this case.", "These are calculated steps on ideal slabs, and no forecast of whether or where a film grows, even where the methods agree. A rule that we built on such steps called 22 of 50 published cases of selective deposition rightly (44%), where always saying “no selectivity” gets 25."], "on_the_full_layer": {"the_layer_alone": {"room_above_the_roomiest_site_Å": 2.8, "work_function_eV": 3.19, "dipole_e_Å": 1.44}, "binding": {"value": {"quantity": "adsorption energy of the whole precursor, which is negative where it binds", "eV": {"r²SCAN+rVV10": -0.72, "optB88-vdW": -0.88, "rev-vdW-DF2": -0.61}, "agreement": "The slab's 3 methods with dispersion agree on the sign, and span 0.27 eV, or 38% of r²SCAN+rVV10's value."}, "held_by": "no bond or hydrogen bond, going by distances", "shortest_distances_Å": {"its Ru to an inhibitor's H": 2.92}, "height_of_its_Ru_above_the_undisturbed_layer's_highest_heavy_atom_Å": 2.5, "bader_charge_of_the_bound_molecule_e": 0.02}, "reactions": [{"sort": "scission of its Ru–Et-chd bond", "equation": "Ru(PhEt)(Et-chd) → Ru(PhEt)* + Et-chd*"}, {"sort": "scission of its Ru–PhEt bond", "equation": "Ru(PhEt)(Et-chd) → Ru(Et-chd)* + PhEt*", "outcome": "Its products didn't keep their bonds as DFT relaxed them."}], "not_searched": ["No attack on the inhibitor was searched, since none of the usual sorts suits it and this precursor.", "The clean face's reaction Ru(PhEt)(Et-chd) → RuC₈H₁₂* + C₈H₁₀* wasn't searched here.", "The clean face's reaction Ru(PhEt)(Et-chd) → C₁₆H₂₁Ru* + H*, by C–H scission wasn't searched here."], "rates": {"celsius": [150, 250, 350], "gas_pressure_Pa": 10, "log10_collisions_with_a_site_per_second": [4.2, 4.1, 4.1], "the_whole_molecule": {"vibrations": "estimated", "entropy_of_adsorption_J_per_mol_K_at_250_C_and_1_bar": -214, "desorption": {"log10_rate_constant_per_second": {"r²SCAN+rVV10": [11.8, "at once", "at once"], "rev-vdW-DF2": ["at once", "at once", "at once"], "optB88-vdW": [9.9, 11.7, 12.9]}}, "log10_share_of_sites_taken_if_it_did_not_react": {"r²SCAN+rVV10": [-7.6, -9.1, -10.0], "rev-vdW-DF2": [-9.0, -10.2, -11.0], "optB88-vdW": [-5.8, -7.6, -8.8], "spread": [3.2, 2.6, 2.2]}}, "reactions": [{"equation": "Ru(PhEt)(Et-chd) → Ru(PhEt)* + Et-chd*"}]}}, "on_the_layer_with_one_molecule_missing": {"the_layer_alone": {"room_above_the_roomiest_site_Å": 3.1, "work_function_eV": 3.39, "dipole_e_Å": 1.29}, "binding": {"value": {"quantity": "adsorption energy of the whole precursor, which is negative where it binds", "eV": {"r²SCAN+rVV10": -1.09, "optB88-vdW": -1.27, "rev-vdW-DF2": -0.92}, "agreement": "The slab's 3 methods with dispersion agree on the sign, and span 0.35 eV, or 32% of r²SCAN+rVV10's value."}, "held_by": "no bond or hydrogen bond, going by distances", "shortest_distances_Å": {"its H to the face's Cu": 2.58}, "height_of_its_Ru_above_the_undisturbed_layer's_highest_heavy_atom_Å": 1.8, "bader_charge_of_the_bound_molecule_e": -0.02}, "reactions": [{"sort": "scission of its Ru–Et-chd bond", "equation": "Ru(PhEt)(Et-chd) → Ru(PhEt)* + Et-chd*", "outcome": "Its products didn't keep their bonds as DFT relaxed them."}, {"sort": "scission of its Ru–PhEt bond", "equation": "Ru(PhEt)(Et-chd) → Ru(Et-chd)* + PhEt*"}], "not_searched": ["No attack on the inhibitor was searched, since none of the usual sorts suits it and this precursor.", "The clean face's reaction Ru(PhEt)(Et-chd) → RuC₈H₁₂* + C₈H₁₀* wasn't searched here.", "The clean face's reaction Ru(PhEt)(Et-chd) → C₁₆H₂₁Ru* + H*, by C–H scission wasn't searched here."], "rates": {"celsius": [150, 250, 350], "gas_pressure_Pa": 10, "log10_collisions_with_a_site_per_second": [4.2, 4.1, 4.1], "the_whole_molecule": {"vibrations": "estimated", "entropy_of_adsorption_J_per_mol_K_at_250_C_and_1_bar": -214, "desorption": {"log10_prefactor_per_second_at_250_C": 19.1, "arrhenius_activation_energy_eV_at_250_C": {"r²SCAN+rVV10": 0.98, "rev-vdW-DF2": 0.8, "optB88-vdW": 1.16}, "log10_rate_constant_per_second": {"r²SCAN+rVV10": [7.4, 9.6, 11.1], "rev-vdW-DF2": [9.5, 11.3, 12.6], "optB88-vdW": [5.2, 7.9, 9.7], "spread": [4.3, 3.4, 2.9]}}, "log10_share_of_sites_taken_if_it_did_not_react": {"r²SCAN+rVV10": [-3.2, -5.5, -7.1], "rev-vdW-DF2": [-5.3, -7.2, -8.5], "optB88-vdW": [-1.1, -3.8, -5.6], "spread": [4.2, 3.4, 2.9]}}, "reactions": [{"equation": "Ru(PhEt)(Et-chd) → Ru(Et-chd)* + PhEt*"}]}}, "run_times": ["annealing of the layer with the learned potential PET-MAD and D3(BJ), 2 runs (153 to 168 atoms): 772 to 886 s each on 16 vCPUs (AMD EPYC).", "search for the precursor's poses on the layer with the learned potential PET-MAD and D3(BJ), 2 runs (192 to 207 atoms): 946 to 1,003 s each on 16 vCPUs (AMD EPYC).", "search for the precursor's reaction in the layer with the learned potential PET-MAD and D3(BJ), 4 runs (192 to 207 atoms): 2,844 to 4,485 s each on 16 vCPUs (AMD EPYC).", "r²SCAN+rVV10 relaxation of a molecule in the DFT code, with the learned potential PET-MAD choosing the steps (39 atoms): 51 s on 16 vCPUs (AMD EPYC).", "r²SCAN+rVV10 single point of a molecule in the DFT code, with a search for lower electronic states (39 atoms): 48 s on 16 vCPUs (AMD EPYC).", "r²SCAN+rVV10 relaxation, with the learned potential PET-MAD choosing the steps, 10 runs (153 to 207 atoms): 79 to 1,522 s each on 16 vCPUs (AMD EPYC, Intel Xeon).", "anneals by molecular dynamics, and relaxations with a learned potential, and not DFT, 3 runs (192 to 207 atoms): 113 to 177 s each on one shared H100.", "r²SCAN+rVV10 single point, with a search for lower electronic states, 7 runs (153 to 207 atoms): 1,387 to 3,516 s each on 16 vCPUs (AMD EPYC, Intel Xeon).", "r²SCAN+rVV10 held relaxation, with the learned potential PET-MAD choosing the steps (207 atoms): 978 s on 16 vCPUs (Intel Xeon).", "rev-vdW-DF2 single point, with a search for lower electronic states, 7 runs (153 to 207 atoms): 843 to 2,515 s each on 16 vCPUs (AMD EPYC, Intel Xeon).", "optB88-vdW single point, with a search for lower electronic states, 7 runs (153 to 207 atoms): 678 to 1,922 s each on 16 vCPUs (AMD EPYC, Intel Xeon).", "rev-vdW-DF2 single point of a molecule in the DFT code, with a search for lower electronic states (39 atoms): 24 s on 16 vCPUs (AMD EPYC).", "optB88-vdW single point of a molecule in the DFT code, with a search for lower electronic states (39 atoms): 28 s on 16 vCPUs (AMD EPYC).", "r²SCAN+rVV10 search for a saddle in the DFT code, with the learned potential PET-MAD choosing the steps, 2 runs (192 atoms): 1,766 to 6,123 s each on 16 vCPUs (AMD EPYC, Intel Xeon)."]}